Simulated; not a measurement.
{"fragment": "CHOH", "formula": "CH2O", "covered_by": "Me-amd*, 4 in the cell, or 2.5 a nm²", "abbreviations": {"Me-amd": "N,N'-dimethylacetamidinate, C4H9N2"}, "face": "Rh(111)", "about": "Part of a network of reactions for the thermal atomic layer deposition of Rh on itself. The slab was cut from the crystal at rev-vdW-DF2's lattice (a = 3.811 Å), and is 6.6 Å thick, with its lowest 50% of atoms held. In rev-vdW-DF2's tests of this slab with Cl, CO and an adatom, a finer k-mesh than the energies' moved an energy of adsorption by up to 0.01 eV (0.6%), a wider cell (where the site was the same) by 0.04 eV (2.1%), and more held layers by 0.06 eV (3.0%), where the percentages are of those energies' mean size. The clean slab has no moment in rev-vdW-DF2, but r²SCAN+rVV10 has a magnetic state that is 3 meV an atom lower, which isn't used.", "method": "Plane-wave PAW DFT in our DFT code. rev-vdW-DF2 made the structures and vibrations, from starts that learned potentials proposed, and r²SCAN+rVV10, optB88-vdW and RPBE are single points on those structures. optB88-vdW is close kin to rev-vdW-DF2, so their agreement shows little. RPBE has no dispersion, so it binds large fragments too weakly, to the slab and to each other. A star marks what is adsorbed. Energies are electronic, with no zero-point energy unless they say so. PET-MAD ran with D3 dispersion. The slab is Rh100, with its lowest 50 atoms held, in a cell of 1.57 nm² by 25 Å, with a dipole correction. Its k-mesh is 2×2 shifted for structures and 3×3 for energies, which are extrapolated from a Gaussian smearing of 0.2 eV. Each energy had a search for lower electronic states. rev-vdW-DF2's also tested for a magnet, and the other methods have spin only where it found one. In a bond or a structure the slab's atoms are marked (s) and the layer's (l), and z is from the slab's highest atom under the layer alone. Atoms count as bonded within 1.22 times the sum of their covalent radii plus 0.1 Å, and hollows of different stacking aren't told apart. Wavenumbers are with the slab held still, so by the reduced mass the stretch of a bond to one of its atoms is too low, by up to about half where that atom is much the lighter. The layer is held still too, so the stretch of a heavy atom's bond to one of its light atoms can be several times too low. The layer's copies are spectators, and whatever the equation names is added to them. Every structure has that same count, which stay whole on the slab but are arranged anew, and its energy is taken against the layer alone, as its own search arranged it, which needn't be the lowest way. What is added can squeeze the spectators into the rest of a small cell, which can cost more than on a wide face at this coverage. Only a metal atom that is added, bare or in a complex, may bond to spectators, and not if one of its ligands is their like. Any other bond to one counts as another species, and so as another step. Whether such a layer would form, or last at a process's temperature, isn't tested here.", "the_layer_alone_in_rev-vdW-DF2": {"copies_by_their_bonds": {"N to 1 Rh (×2)": 4}}, "known_errors": ["Against 9 binding energies of H, O and small molecules on Ru, Rh and Ir, derived from measurements, the mean absolute error was 0.33 eV (29% of the mean size) in rev-vdW-DF2, 0.49 (43%) in r²SCAN+rVV10, 0.33 (29%) in optB88-vdW and 0.29 (25%) in RPBE. In rev-vdW-DF2, all of them were too strong. RPBE's error is mostly that of NH₃ and two alkanes, which it binds too weakly or not at all. In rev-vdW-DF2, 7 differences between them of over 0.2 eV (0.61 on average) were 25% off, and 100% had the right sign. So rev-vdW-DF2 missed our pass mark (0.2 eV and 25%, with differences under 50% off and 85% right in sign). Trends between faces are barely tested. No measured case had a halogen, a precursor or a large ligand, or was on Mo or a compound.", "That check is of clean faces. Among spectators only two values were checked, water's binding among O on Ru and CO's barrier to burning among O on Rh (with 0.44 of a layer, against the measured 0.5), and the mean absolute error was 0.18 eV (20% of the mean size) in rev-vdW-DF2, 0.33 (37%) in r²SCAN+rVV10, 0.18 (21%) in optB88-vdW and 0.27 (30%) in RPBE. These are too few for a pass.", "A lower arrangement may exist. A fragment that is no step's reactant has seldom had such a start.", "Of 161 random states and tops on covered faces, a search twice as long from another seed found one lower by over 0.1 eV for 29 (18%), by 1.12 eV at most, and only a higher one for 25. It found one for 1 of the 2 that had none.", "In 14 random cases with no spin in the narrower cells, VASP's r²SCAN+rVV10 gave the saddles' heights over their two ends within 0.008 eV of this program's on average (1.0% of their mean size), and 0.04 eV at worst."], "search": "The learned potential PET-MAD relaxed 73 starts, and then 32 changes to the lowest. Some were set aside, as it broke up (2 starts). Another learned potential relaxed the lowest again. DFT relaxed 4 of the proposed structures.", "reaction": "CH4(g) + H2O(g) → CHOH* + 2 H2(g)", "its_energy_eV": {"covered": {"rev-vdW-DF2": 1.11, "r²SCAN+rVV10": 1.2, "optB88-vdW": 1.08, "RPBE": 1.99, "range": "0.91 eV, 68% of their mean size (0.12 eV without RPBE)", "signs": "agree"}, "clean": {"rev-vdW-DF2": 1.21, "r²SCAN+rVV10": 1.27, "optB88-vdW": 1.21, "RPBE": 1.91}}, "rise_from_the_clean_face_eV": {"rev-vdW-DF2": -0.09, "r²SCAN+rVV10": -0.07, "optB88-vdW": -0.13, "RPBE": 0.08, "range": "0.21 eV, of values near zero (0.06 eV without RPBE)", "signs": "differ, but only by RPBE's"}, "in_rev-vdW-DF2": {"bonded": "C to 2 Rh", "bonded_on_the_clean_face": "C to 2 Rh", "bonds_to_the_slab_Å": {"C1–Rh(s)": [2.04, 2.05]}, "own_bonds_Å": {"C1–H2": 1.11, "C1–O3": 1.38, "O3–H4": 0.99}, "bader_charge_e": -0.2, "bader_charges_e": {"C1": 0.32, "H2": 0.02, "O3": -1.06, "H4": 0.53}, "work_function_eV": {"the_layer_alone": 3.09, "with_it": 3.17}, "wavenumbers_cm-1": "98 128 281 332 421 487 777 1016 1128 1331 2848 3256", "to_the_nearest_spectators_Å": ["H2–H(l) 2.54", "O3–H(l) 2.69", "H4–C(l) 3.06"], "structure_Å": "C1 0.00 0.00 1.58; H2 0.00 -0.97 2.11; O3 0.03 0.96 2.57; H4 0.06 1.85 2.11; Rh(s) 1.29 0.12 -0.01; Rh(s) -1.33 0.10 0.01; H(l) -1.14 -2.93 3.24; H(l) -2.57 0.75 3.22; C(l) 0.03 4.85 2.69"}, "notes": ["Some of the clean face's values are from a cell of another width."], "run_times": ["a search for a fragment's layers with the learned potential PET-MAD (220 atoms): 6,507 s on 16 vCPUs (AMD EPYC).", "anneals by molecular dynamics, and relaxations with a learned potential, and not DFT (160 atoms): 91 s on one shared H100.", "relaxations with a learned potential, and not DFT, 2 runs (160 to 164 atoms): 2 to 3 s each on one shared H100.", "rev-vdW-DF2 relaxation of a slab in our DFT code, 8 runs (160 to 164 atoms): 238 to 668 s each on 16 vCPUs (AMD EPYC, Intel Xeon).", "rev-vdW-DF2 single point on a slab in our DFT code, with a search for lower electronic states, 3 runs (160 to 164 atoms): 145 to 2,860 s each on 16 vCPUs (AMD EPYC, Intel Xeon).", "a search for a fragment's poses with the learned potential PET-MAD (104 atoms): 295 s on 16 vCPUs (AMD EPYC).", "a search for a fragment's poses among spectators with the learned potential PET-MAD (164 atoms): 1,499 s on 16 vCPUs (Intel Xeon).", "r²SCAN+rVV10 single point on a slab in our DFT code, with a search for lower electronic states, 2 runs (160 to 164 atoms): 426 to 852 s each on 16 vCPUs (AMD EPYC, Intel Xeon).", "optB88-vdW single point on a slab in our DFT code, with a search for lower electronic states, 2 runs (160 to 164 atoms): 123 to 334 s each on 16 vCPUs (AMD EPYC, Intel Xeon).", "RPBE single point on a slab in our DFT code, with a search for lower electronic states, 2 runs (160 to 164 atoms): 175 to 212 s each on 16 vCPUs (AMD EPYC, Intel Xeon).", "rev-vdW-DF2 force constants of an adsorbate by finite differences in our DFT code (164 atoms): 847 s on 16 vCPUs (AMD EPYC)."]}